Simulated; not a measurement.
{"film": "amorphous In–Ga oxide (In:Ga = 3:1)", "defect": "an oxygen vacancy", "series": "Oxygen vacancies in amorphous In–Ga oxide (In:Ga = 3:1), from site to site", "method": "Plane-wave PAW DFT in our DFT code, at the one k-point (¼, ¼, ¼) and at the film's own fixed lattice. r²SCAN found the structures, with the middle of a smooth cutoff at 330 eV in the searches and then at 540 eV. HSE06, DD-PBE0 and HISS are single points at those structures, at 510 eV. DD-PBE0 has 1/ε∞ = 0.255 of exact exchange, by the film's calculated ε∞, and HISS is a double range-separated hybrid. An even number of electrons was relaxed without spin, and then tested for a lower magnetic state in r²SCAN, but in the hybrids only at saddles with a narrow gap. \"HSE06, relaxed\" is no single point, but has each structure converged again in HSE06. At each charge DFT relaxed starting structures about the site, and for a full shell that stayed there a learned potential proposed more. The lowest form at the site was taken, which needn't be the lowest in the cell. Where hops were searched, it then settled, step by step, into any lower minimum that it reaches with its electrons kept, either over less than 0.2 eV or, if that minimum is no hop away, by a way no higher than its lowest hop. Values are for the settled form unless they say otherwise. A vacancy lies at that O site of the perfect film which is left over when all O are matched to those by the least movement, so it can move while trapped electrons stay on some of the same metals. An ionised one often settles at another site, and its main level then includes that move. Annealing, which wasn't done, would let an ionised one find lower sites and the glass close up further about it, and so raise its levels. A formation energy has the Fermi level at the conduction edge, counts O from ½O₂ and H from ½H₂ at rest, and has Kumagai and Oba's correction for a charge's images. A level (q/q′) is the Fermi level at which those charges tie. Levels are counted from the same method's conduction edge in the perfect cell, with its atoms at rest, so a negative one is in the gap and a positive one in the band. That edge is at Γ, from a 2×2×2 mesh. Electrons that spread over more than a quarter of the atoms are the band's, and give no value. Atoms' shares and charges, lengths and harmonic wavenumbers are r²SCAN's. A free energy adds the ideal gas and three modes for each atom that comes or goes, and no other change in the film's vibrations or edges. To see whether the glass itself had relaxed, each full shell's form was undone, with any missing O put back in the best of up to 25 holes. A form one hop away wasn't, and may include such a gain. It's the end of one of the lowest few hops, and others may end lower. In, Ga and Zn count as bonded to O within 2.65, 2.35 and 2.5 Å, and to H within 2.45, 2.2 and 2.25. A bond to O is broken or made if it passes that by 0.15 Å on both sides. Coordinates are in Å from the O, the vacant site, the H or the middle of two H.", "film's_making": "The film is modelled by 8 cubic, periodic and stoichiometric cells of 180 atoms, with no surface and no hydrogen of their own. A learned potential cooled each from a melt, at 10 K/ps from 1,900 to 700 K, at no pressure. r²SCAN relaxed the cells to zero pressure, though a cube keeps a shear stress of about 1 GPa, and aged them: it put a vacancy (neutral, and +2) or a proton at each O, or a hydride beside each metal atom, relaxed, undid that and relaxed again, and kept any form that was over 0.04 eV lower with no O–O or metal–metal bond. A wider search can still find lower ones. A sputtered or ALD film isn't made so, and its structure may differ.", "known_errors": "At 34 sites r²SCAN's search was repeated with twice the effort and another seed. Of their 60 forms, 49 kept their energy within 0.05 eV. Seven came out lower, by up to 0.4 eV (about 30% of r²SCAN's gap), and four higher, by up to 0.75. Forms in five compositions were relaxed again in cells eight times as large, in r²SCAN at the lower cutoff and with no new search. Some bare vacancies then gave their electrons to the band, and fell by 0.4 to 1.5 eV (30% of r²SCAN's gap or more), so the small cell can hold forms that a film wouldn't. They were all three neutral ones whose filled level lay within 0.3 eV of the conduction edge, three of 13 from there to 0.7, and seven of nine at +1 within 0.6, but none of 13 deeper forms. With electrons kept at the defect, 39 levels moved by 0.05 eV (root mean square; 4% of that gap), and 81 formation energies by 0.06, but 20 others, in which more than five atoms move over 0.5 Å, by 0.18 (15%). At the same structures, 16 r²SCAN levels differed in VASP by 0.04 eV, and 40 formation energies by 0.07 (root mean squares; 3 and 5% of the gap). From each method's conduction edge, 29 levels lay on average 0.57 eV higher in r²SCAN than in the RPA with G₀W₀'s edge, and 0.40 higher in HSE06 (19 and 14% of G₀W₀'s gap). DD-PBE0's and HISS's differed from the RPA's by 2 and 5% of it (root mean squares), though their gaps are 17% wider. Where the ionised vacancy barely stays at its site, how far it settles depends on the search. ", "lab_check": "We found no measured thermodynamic level or formation energy of this defect in an amorphous film, so those and their trends with composition are unchecked. In crystalline ZnO, each method makes the vacancy deep, with no stable +1 charge, as is observed. Its filled level's depth there was 32% (1.0 eV) less than its absorption peak's energy in HSE06, which misses our bar of 0.8 eV, and 9 to 11% less in DD-PBE0 and HISS. With no bar set, 53 neutral vacancies' filled levels in amorphous InGaZnO₄ were compared with the mean optical depths of states in two sorts of transistor, which were put down to vacancies only by comparison with DFT. On average HSE06's were 17 and 31% too shallow, DD-PBE0's 36 and 13% too deep, and HISS's within 15%. HSE06's gap of amorphous InGaZnO₄ is 21% under measured ones, and DD-PBE0's and HISS's are 8 to 9% over.", "cell": {"atoms": "In54 Ga18 O108", "side_Å": 13.28, "film's_density_g/cm³": 6.51}, "site": "cell 6, site 151 (In2Ga), an O that was chosen at random, apart from its cell's others, but its defect then led to a lower form of the cell, in which it needn't be a typical one", "that_O_in_the_perfect_film": {"its_metals_(and_how_many_O_each_has)": "Ga at 1.93 Å (6 O), In at 2.09 Å (6 O), In at 2.13 Å (6 O)", "Bader_charge_e": -1.28, "electron's_potential_energy_over_the_mean_at_O_eV": 0.29, "atoms_within_3.5_Å_xyz": "O 0.00 0.00 0.00; Ga 0.29 -1.91 -0.08; In -0.96 0.94 -1.60; In -0.75 0.42 1.94; O -1.20 -1.86 1.38; O 1.75 -1.98 1.12; O 0.63 2.32 -1.65; O -1.34 -2.35 -1.22; O 1.54 -2.22 -1.83; O -0.20 -0.25 -3.26; O -0.41 2.51 2.07; O -3.12 0.06 -1.02; O 1.40 0.74 2.92; In 2.84 -0.38 1.85; In -2.98 -1.79 0.09"}, "cell's_gap_eV": {"r²SCAN": 1.38, "HSE06": 2.32, "DD-PBE0": 3.06, "HISS": 3.24, "HSE06, relaxed": 2.41}, "calculated_static_permittivity_in_the_correction": 15.0, "charges": [{"charge": "+2", "starting_structures": "29, of which 5 went to another place or bonding", "film's_change": {"furthest_move": "In by 1.48 Å", "move_over_0.5_Å": "1 In and 3 O", "bonds_broken": "4 In–O", "bonds_made": "3 In–O and 2 Ga–O"}, "atoms_within_3.5_Å_xyz": "O -0.99 -1.51 1.23; In -0.73 0.55 2.07; Ga 0.39 -2.23 -0.15; O 0.33 2.07 1.10; In -1.16 0.99 -1.85; O 0.60 2.02 -1.75; O 1.79 -1.96 1.00; O -1.26 -2.40 -1.21; O -3.00 0.07 -1.06; Ga 1.60 2.77 -0.33; O 1.50 -2.36 -1.85; O -0.31 -0.34 -3.32; O 1.46 0.68 2.97; In -2.92 -1.79 0.03; In 2.91 -0.44 1.87; O -2.64 1.36 1.82", "formation_energy_eV": {"r²SCAN": 2.9, "HSE06": 3.02, "DD-PBE0": 3.7, "HISS": 4.14, "HSE06, relaxed": 3.07}, "of_which_the_images'_correction_in_r²SCAN_eV": 0.31, "a_lower_form_one_hop_away": {"hop": "the vacancy moves", "barrier_in_r²SCAN_eV": 0.32, "formation_energy_eV": {"r²SCAN": 2.26, "HSE06": 2.35, "DD-PBE0": 3.02, "HISS": 3.37, "HSE06, relaxed": 2.48}}}, {"charge": "+1", "starting_structures": "3, of which 3 gave electrons to the conduction band", "no_form": "r²SCAN found none here, and the hybrids weren't tried."}, {"charge": "0", "starting_structures": "28, of which 6 gave electrons to the conduction band", "trapped_electrons": {"of_the_highest_filled_level": "In with 5 O has 22% (and gains 0.66 e), In with 5 O has 11% (and gains 0.32 e)", "closest_of_those_metals": "In–In at 3.27 Å, against 3.59 in the perfect film"}, "film's_change": {"furthest_move": "In by 0.23 Å"}, "atoms_within_3.5_Å_xyz": "In -0.89 0.83 -1.40; In -0.79 0.47 1.85; Ga 0.30 -2.11 -0.14; O -1.12 -1.73 1.30; O 1.71 -1.92 1.06; O 0.66 2.27 -1.59; O -1.33 -2.36 -1.22; O -0.16 -0.27 -3.23; O 1.51 -2.27 -1.82; O -0.41 2.55 2.04; O 1.40 0.76 2.90; O -3.26 0.04 -0.99; In 2.84 -0.36 1.85; In -3.00 -1.78 0.09", "trapped_electrons'_Kohn–Sham_level_eV": {"r²SCAN": -0.19, "HSE06": -0.57, "DD-PBE0": -1.22, "HISS": -0.94, "HSE06, relaxed": -0.86}, "formation_energy_eV": {"r²SCAN": 3.8, "HSE06": 3.63, "DD-PBE0": 3.67, "HISS": 4.16, "HSE06, relaxed": 3.6}}], "level_(+2/0)_from_the_conduction_edge_eV": {"r²SCAN": 0.45, "HSE06": 0.3, "DD-PBE0": -0.01, "HISS": 0.01, "HSE06, relaxed": 0.26}, "that_level_with_the_lower_forms_one_hop_away_eV": {"r²SCAN": 0.77, "HSE06": 0.64, "DD-PBE0": 0.33, "HISS": 0.4, "HSE06, relaxed": 0.56}, "stable_charge_at_the_conduction_edge,_before_any_hop": {"r²SCAN": "+2", "HSE06": "+2", "DD-PBE0": "0", "HISS": "+2", "HSE06, relaxed": "+2"}, "those_methods_agree_on_it": false, "notes": ["Adding this defect and undoing it lowered the cell by 0.30 eV in r²SCAN, so the search began again from the lower cell, in which the chosen O may have moved, and all values are counted from that.", "At charge +2, the film doesn't go back once the defect is undone, but in r²SCAN stays 0.25 eV over where it began.", "At charge 0, in r²SCAN, the highest filled level lies over the conduction edge or within 0.3 eV of it, so in a larger cell the band may take its electrons.", "At charge 0, r²SCAN's search found a way under 0.2 eV high on which it gives electrons to the conduction band.", "In DD-PBE0, the other charge is the stable one after that hop."], "note_on_the_runs": "A run of rough relaxations has up to four, with the time of all and the steps of the longest.", "run_times": ["rough r²SCAN relaxations of a search, in our DFT code, 51 runs (179 to 180 atoms): 46 to 845 s each on 8 vCPUs (AMD EPYC).", "r²SCAN relaxation and single point, in our DFT code, 5 runs (179 to 180 atoms): 179 to 413 s each on 8 vCPUs (AMD EPYC, Intel Xeon).", "relaxations with a learned potential, and not DFT, 2 runs (179 atoms): 8 to 14 s each on one shared H100.", "rough r²SCAN relaxations of a search, in our DFT code, 10 runs (179 to 180 atoms): 220 to 1,753 s each on 4 vCPUs (AMD EPYC, Intel Xeon).", "single points in HSE06, DD-PBE0, HISS, with the search for lower states, in our DFT code, 3 runs (179 to 180 atoms): 42 to 43 s each on one H100.", "HSE06 relaxation and single point, in our DFT code, 3 runs (179 to 180 atoms): 24 to 25 s each on one H100.", "the molecule O₂ in each method, in our DFT code (2 atoms): 43 s on one H200.", "r²SCAN force constants by finite differences, in our DFT code (180 atoms): 202 s on 8 vCPUs (AMD EPYC).", "single points in r²SCAN, HSE06, DD-PBE0, HISS, with the search for lower states, in our DFT code (180 atoms): 141 s on one H100.", "single points in HSE06, with the search for lower states, in our DFT code (180 atoms): 45 s on one H100."]}